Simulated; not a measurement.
{"formula": "La2Ni4CuGe3", "space_group": "P-4m2", "property": "electric field gradients and quadrupole couplings", "method": {"name": "r²SCAN", "program": "our DFT code", "known_error": "In our tests on 74 crystals, 83 quadrupole couplings of various elements lay typically 10% from the measured ones, and within 25% four times in five, though small ones can be far off."}, "notes": ["The gradients are for atoms at rest. Vzz is the tensor's principal value of largest size. A coupling is the size of eQVzz/h, for the isotope's tabulated quadrupole moment Q (Stone, IAEA, INDC(NDS)-0833, 2021). A site's number counts its element's sites in the structure's order."], "caution": "Some of these results are doubtful; see the notes after them.", "values": {"sites": {"La": {"Vzz_1e21_V_per_m2": -4.1, "asymmetry": 0.05, "isotope": "139La", "quadrupole_coupling_size_MHz": 20.4, "highest_NQR_line_MHz": 4.38}, "Ni1": {"Vzz_1e21_V_per_m2": 0.07, "asymmetry": 0.0, "isotope": "61Ni", "quadrupole_coupling_size_MHz": 0.293, "highest_NQR_line_MHz": 0.147}, "Ni2": {"Vzz_1e21_V_per_m2": 1.19, "asymmetry": 0.0, "isotope": "61Ni", "quadrupole_coupling_size_MHz": 4.65, "highest_NQR_line_MHz": 2.33}, "Ni3": {"Vzz_1e21_V_per_m2": 2.41, "asymmetry": 0.31, "isotope": "61Ni", "quadrupole_coupling_size_MHz": 9.45, "highest_NQR_line_MHz": 4.8}, "Cu": {"Vzz_1e21_V_per_m2": 3.86, "asymmetry": 0.0, "Vzz_axis": "along c", "isotope": "63Cu", "quadrupole_coupling_size_MHz": 20.5, "highest_NQR_line_MHz": 10.3}, "Ge1": {"Vzz_1e21_V_per_m2": -4.01, "asymmetry": 0.0, "isotope": "73Ge", "quadrupole_coupling_size_MHz": 19.0, "highest_NQR_line_MHz": 3.17}, "Ge2": {"Vzz_1e21_V_per_m2": -0.6, "asymmetry": 0.11, "isotope": "73Ge", "quadrupole_coupling_size_MHz": 2.86, "highest_NQR_line_MHz": 0.477}}}, "structure": {"cell": {"a": 4.185, "c": 9.608}, "sites": [["La", "2g", 0, 0.5, 0.2534], ["Ni", "1a", 0, 0, 0], ["Ni", "1b", 0.5, 0.5, 0], ["Ni", "2g", 0, 0.5, 0.6251], ["Cu", "1c", 0.5, 0.5, 0.5], ["Ge", "1d", 0, 0, 0.5], ["Ge", "2g", 0, 0.5, 0.8753]], "relaxed_in": "r²SCAN", "starting_structure": "a calculated one from the Alexandria database"}, "ground_state": {"method": "r²SCAN", "program": "our DFT code", "energy_above_hull_meV_per_atom": 3, "magnetic_order": "none"}, "notes_on_the_results": {"notes": ["By Löwdin's projections, Cu's d orbitals hold 9.72 electrons, and dxy + dx²−y² − (dxz + dyz)/2 − dz² is +0.01, with z along the axis of Vzz. These counts move charge from anions to cations, so they compare only between sites with like neighbours, and to about 0.03 electron. A positive imbalance makes Vzz more positive, but uneven p orbitals, which aren't counted, often outweigh it.", "The gradient at Ni1, Ni2 and Ni3 is less sure than the known error says. In our repeats of gradients over 0.3 × 10²¹ V/m² that passed our other checks, our DFT code's and VASP's sizes differed by over a quarter at 17 of 48 sites of Ni and 12 of 44 of Ir, against 4% of all others.", "At La, Ni1, Ni2, Ni3, Ge1 and Ge2, a coarser mesh of k-points may change the gradient by up to a quarter, or by 0.04 × 10²¹ V/m² where it is small."]}, "run_times": {"this_property": ["Our DFT code, r²SCAN single point with electric field gradients, 2 runs (10 atoms): 35 s (1,152 k-points) and 51 s (2,352 k-points) on 16 vCPUs (AMD EPYC).", "Our DFT code, r²SCAN single point (10 atoms, 576 k-points): 71 s on 4 vCPUs (AMD EPYC).", "Together these used 28 vCPU-minutes."]}}